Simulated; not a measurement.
{"formula": "Ni2PtCu3", "space_group": "R-3m", "property": "orbital make-up of the electronic states", "method": {"name": "r²SCAN, with Löwdin's projections of the states", "program": "our DFT code", "known_error": "In our tests on 61 crystals, our DFT code and VASP agreed within 0.05 eV on a centre and 1 point on a share nine times in ten, but another choice of orbitals often changes a share by 10 to 60% of itself, and typically moves a centre by 0.1 eV, or by 0.3 for an early metal's d and 0.7 for a metal's p."}, "notes": ["Our DFT code projects the states on free atoms' orbitals, made orthogonal by Löwdin's method, and our own script averages over energy, so counts and shares are approximate.", "A shell's centre is the mean energy of the middle 80% of its filled states, over all its element's atoms, and its marks are the means around their 10% and 90% points. Its count includes its share of the bonds, so a formally empty shell has one too.", "Energies are from the Fermi level, and states are counted down to −12 eV. A shell may have gaps between its marks, so its centre is a mean and needn't be a level. Weight in a distant band can pull a mark far out, and the centre too.", "Densities of states are of both spins, and are converged to about 5%, except beside narrow peaks and in dips. Those at the Fermi level are averaged over about 0.1 eV, so beside a steep edge they take in its tail.", "The rest of the states lies in shells that aren't named, such as most elements' outer s, or in no orbital, as between the atoms. Most metals' empty p shells aren't projected on, so their neighbours' counts and shares take in part of that weight.", "These states are calculated without spin–orbit coupling, which would split Pt 5d.", "The remaining notes are on the crystal's structure and ground state.", "r²SCAN can give a metal moments that are too large, or that the real one lacks, and can choose the wrong order."], "caution": "The crystal's structure or ground state is in some doubt; see the notes after the results.", "structure": {"cell": {"a": 5.115, "c": 18.914}, "sites": [["Ni", "3a", 0, 0, 0], ["Ni", "9e", 0.5, 0, 0], ["Pt", "6c", 0, 0, 0.2237], ["Cu", "18h", 0.1658, 0.8342, 0.5578]], "relaxed_in": "r²SCAN", "starting_structure": "a calculated one from the Alexandria database"}, "values": {"filled_shells": {"Ni 3d": {"electrons_per_atom": 8.8, "centre_eV": -1.85, "lower_mark_eV": -3.9, "upper_mark_eV": -0.6}, "Pt 5d": {"electrons_per_atom": 9.2, "centre_eV": -3.61, "lower_mark_eV": -5.6, "upper_mark_eV": -0.9}, "Cu 3d": {"electrons_per_atom": 9.8, "centre_eV": -2.72, "lower_mark_eV": -4.5, "upper_mark_eV": -1.2}}, "states_at_the_fermi_level_per_eV_per_atom": 0.69, "mean_states_per_eV_per_atom_in_ranges_from_the_fermi_level": {"−1.5 to 0 eV": 1.68, "−0.3 to 0 eV": 0.77, "0 to 0.3 eV": 0.67, "0 to 1.5 eV": 0.4}, "shares_at_the_fermi_level_percent": {"Ni 3d": 56, "Cu 3d": 14, "Pt 5d": 10, "the rest": 21}, "states_at_the_fermi_level_per_eV_per_atom_of_its_element": {"Ni 3d": 1.16, "Pt 5d": 0.4, "Cu 3d": 0.19}}, "ground_state": {"method": "r²SCAN", "program": "our DFT code", "energy_above_hull_meV_per_atom": 64, "magnetic_order": "ferromagnetic", "kind_of_order_is_decided_in_this_method": false}, "notes_on_the_results": {"notes": ["Within 1.5 eV of the Fermi level the density of states, per eV and atom and averaged over about 0.1 eV, is highest (2.42) at −1.10 eV. Within 1.5 eV of the Fermi level it is lowest (0.27) at the upper end of that range.", "The remaining notes are on the crystal's structure and ground state.", "The magnetic order is undecided, since the lowest states are too close to rank with confidence."]}, "run_times": {"this_property": ["Our DFT code, r²SCAN single point with density of states (12 atoms, 8×8×8 k-mesh, 15×15×15 k-mesh for the density of states, spin-polarised): 73 s on 16 vCPUs (AMD EPYC)."]}}